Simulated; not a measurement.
{"formula": "LaZrSn", "space_group": "P4/nmm", "property": "relaxed structure and formation energy", "method": {"name": "r²SCAN", "program": "dft", "known_error": "On alloys and other crystals with few anions or none in our tests, it missed measured formation enthalpies by 0.05 eV per atom and volumes by 1.5% on average. Its competing phases and elements may have used any of our builds. Put on one zero, their energies agreed within 0.13 meV per atom in nine of ten, but about one magnetic run in fifty ended in another state."}, "notes": ["A learned potential took the relaxation's first steps, and DFT finished it. No distortion of lower symmetry was looked for, except any that an order of spins or orbitals brings, so the crystal may be unstable against one.", "The values with spin–orbit coupling rest on a further run, with no atom moved and the spins started along c. All the others leave it out.", "The hull is built from a list of measured and predicted phases of these elements, in the same method. Most of those were relaxed by a learned potential and then loosely by DFT, which in a few left the potential's cell as it was.", "In our tests the cohesive energies of 22 transition metals missed by 0.4 eV per atom on average, and a compound carries its elements' errors in proportion.", "The states at the Fermi level are averaged over about 0.1 eV.", "Our list of phases has no other structure of this formula, so none was compared.", "r²SCAN puts grey tin, the reference for Sn, about 0.1 eV per atom too far below white tin, the metal (against the real difference in Mehl et al., arXiv:2010.07168). So a metal's formation energy can be about 0.1 eV too high for each Sn atom, as our fit to measured intermetallics also finds, with a wide scatter. That changes its energy above the hull only where elemental Sn is a competing phase.", "r²SCAN can give a metal moments that are too large, or that the real one lacks, and can choose the wrong order."], "values": {"formation_energy_eV_per_atom": -0.665, "energy_above_hull_meV_per_atom": 19, "cohesive_energy_eV_per_atom": 4.96, "band_gap_eV": 0.0, "states_at_fermi_level_per_eV_per_atom": 0.54, "unenhanced_sommerfeld_coefficient_mJ_per_K2_per_mol_of_atoms": 1.28, "density_g_per_cm3": 6.57, "volume_Å3_per_atom": 29.39, "magnetic_order": "ferromagnetic", "kind_of_order_is_decided_in_this_method": true, "net_moment_μB_per_formula_unit": 0.35, "formation_energy_with_spin_orbit_eV_per_atom": -0.668, "band_gap_with_spin_orbit_eV": 0.0, "states_at_fermi_level_with_spin_orbit_per_eV_per_atom": 0.54, "dimensions_of_bonding": 3, "is_polar": false, "nearest_neighbours_Å": {"Zr–Sn": 3.08, "La–Sn": 3.32}, "neighbours": {"La": "5 Sn (4 at 3.32 and 1 at 3.56 Å), 4 Zr at 3.80 Å and 4 La at 4.11 Å", "Zr": "4 Sn at 3.08 Å, 4 Zr at 3.18 Å and 4 La at 3.80 Å", "Sn": "4 Zr at 3.08 Å and 5 La (4 at 3.32 and 1 at 3.56 Å)"}, "lowest_mixture_of_other_formulas": [{"formula": "LaZr2Sn", "space_group": "Cmcm", "share_of_atoms": 0.491, "formation_energy_eV_per_atom": -0.514, "structure_is_by_analogy": true}, {"formula": "La4Sn3", "space_group": "I-43d", "share_of_atoms": 0.368, "formation_energy_eV_per_atom": -0.931, "structure_is_by_analogy": true}, {"formula": "Zr5Sn3", "space_group": "P6_3/mcm", "share_of_atoms": 0.14, "formation_energy_eV_per_atom": -0.633, "structure_is_from": "the Materials Project"}], "energy_above_that_mixture_meV_per_atom": 19}, "structure": {"origin_choice": 2, "cell": {"a": 4.492, "c": 8.738}, "sites": [["La", "2c", 0.25, 0.25, 0.3508], ["Zr", "2a", 0.75, 0.25, 0], ["Sn", "2c", 0.25, 0.25, 0.7581]], "relaxed_in": "r²SCAN", "before_relaxation": {"source": "a calculated one from the Alexandria database", "space_group": "P4/nmm", "origin_choice": 2, "cell": {"a": 4.485, "c": 8.657}, "sites": [["La", "2c", 0.25, 0.25, 0.3467], ["Zr", "2a", 0.75, 0.25, 0], ["Sn", "2c", 0.25, 0.25, 0.7548]]}}, "notes_on_the_results": {"notes": ["The formation energy is relative to double hcp La, ω-Zr (lower in r²SCAN than its usual form) and grey Sn."]}, "run_times": {"relaxation_and_ground_state": ["The learned potential PET-MAD, first guess at the structure, which DFT may not use (6 atoms): 9 s on 4 vCPUs (AMD EPYC).", "r²SCAN single point, 8 runs: from 9 s (6 atoms, 75 k-points, spin-polarised) to 45 s (12 atoms, 144 k-points, spin-polarised, light settings) on 4 vCPUs (Intel Xeon), summing to 3.4 min.", "r²SCAN single point, 7 runs (spin-polarised): from 7 s (12 atoms, 147 k-points, light settings) to 71 s (12 atoms, 144 k-points, light settings) on 16 vCPUs, summing to 2.6 min.", "r²SCAN relaxation, 3 runs (spin-polarised): from 9 s (6 atoms, 216 k-points, 5 steps) to 49 s (24 atoms, 72 k-points, 6 steps) on 16 vCPUs (AMD EPYC), summing to 78 s.", "r²SCAN single point (6 atoms, 294 k-points, spin-polarised, light settings): 2.5 min on 4 vCPUs (Intel Xeon).", "r²SCAN single point with band energies (6 atoms, 512 k-points, bands at 126 k-points, spin-polarised): 14 s on 16 vCPUs (AMD EPYC).", "r²SCAN single point with density of states (6 atoms, 128 k-points, 1,024-point k-mesh for the density of states, spin-polarised): 44 s on 4 vCPUs (Intel Xeon).", "r²SCAN+SOC single point with density of states (6 atoms, 128 k-points, 1,024-point k-mesh for the density of states): 42 s on 16 vCPUs (Intel Xeon).", "Together these used 1.7 vCPU-hours."]}}